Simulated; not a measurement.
{"property": "capture of carriers at a defect's level", "host": "β-Si₃N₄", "formula": "Si3N4", "space_group": "P6_3/m", "defect": "C on a site of N next to a vacancy of N", "symbol": "C_N–v_N", "level": "(-1/-2)", "lies_on": "site 2 of N's 2 kinds (3 Si at a mean 1.74 Å in the crystal) and site 2 of N's 2 kinds (3 Si at a mean 1.74 Å in the crystal)", "method": "Every value is calculated by DFT, and not measured, in our plane-wave PAW DFT code. Each is under its method's name: the screened hybrid HSE06; DD-r²SCAN, which is r²SCAN with a share of 1/ε∞ = 0.248 of unscreened exact exchange; the middle-range hybrid HISS; or plain r²SCAN, whose gap is too narrow. The cell has 168 sites, on r²SCAN's lattice, with one mean-value k-point and smooth cutoffs centred on 480 eV (HSE06 and HISS) and 510 eV (DD-r²SCAN and r²SCAN). Each charge's start came from a search of many sites, shapes and spins in r²SCAN and HSE06, on an earlier build. HSE06 relaxed those starts. To find two states that a downhill path joins, one charge's structure is then given the other charge and relaxed. Each method relaxed both states at those spins, and followed each along the line through the minima, with closed shells kept unpolarised. Lower electronic states were searched for at both minima's structures, and not at the other points. The points take a looser SCF tolerance than the default, which moved a test's energy by under 0.2 meV. Where the carrier leaves its orbital on the defect, the difference of the two curves is extended as a straight line. Levels have Kumagai and Oba's correction (Phys. Rev. B 89, 195205), and count from that method's own band edges. The ions beyond the cell are added, as a second vibration that a point charge displaces, to the relaxation energies, Huang–Rhys factors, light, barriers and cross-sections. Cross-sections follow Alkauskas, Yan and Van de Walle (Phys. Rev. B 90, 075202), on each method's anharmonic curves. All take HSE06's electron–phonon coupling with the bands within 26 meV of the edge, uncorrected for the cell's charge, and a point charge's Sommerfeld factor at HSE06's harmonic mean mass. That analysis is by our own code. There is no spin–orbit coupling, dispersion term, vibrational entropy or narrowing of the gap by vibrations.", "lab_check": {"result": "This kind missed most of the marks that were set before it was compared with measurements. Only its levels passed. The figures are HSE06's, mostly for Si, Ge and GaN, and no gate oxide or silicon nitride was checked.", "levels": "Passed in HSE06 and DD-r²SCAN, and missed in the other two. 55 of 57 were found, and missed by 0.13 eV on average (10% of the gap), and by up to 0.67. DD-r²SCAN's missed by 0.13, HISS's by 0.18 and r²SCAN's by 0.28. Differences within a host missed by 0.14 eV, which is 90% of their mean size, though those over 0.2 eV had the right sign in 93% of pairs. The only three in oxides (Ga₂O₃ and ZnO) were all about 0.4 eV too shallow (34 to 71% of their depth). HSE06's gaps of GaN and AlN are 8% too narrow, and the other hybrids' 5 to 16% too wide. Oxides' gaps may be further off.", "relaxation_energies": "Missed. 20 were too large by 0.17 eV on average (53% of the measured mean), as an offset and not a factor, and the other hybrids' were larger still. In GaN about 0.07 eV of that comes from how the measured ones are defined. Changes within a host were good to 28%, and those over 0.1 eV had the right sign in 96% of pairs. Ten phonon energies were 37% too low, largely as they leave out the ions beyond the cell.", "light": "Missed. All 16 energies were too low, by 0.45 eV on average (17%; DD-r²SCAN's missed by 12% and HISS's by 11%) and by up to 1.3 in ZnO, though changes over 0.2 eV within a host all had the right sign. Ten widths in GaN were within 11% on average, but their order was unreliable.", "cross_sections": "Missed badly. 30 of 44 got a value. The 16 that release under three times their relaxation energy were off by a median factor of 10, and by up to 10⁵. The other 14 were off by a median factor of about 6,000, and by up to 10¹⁰ or more, nearly all too low, as were all 7 at attractive centres.", "barriers": "Missed. The cross-sections' own had a value for only 11, which missed by 0.02 eV on average, or as much as their size. Of the 16 classical barriers on the curves, 8 were under 0.1 eV, and the rest were 0.12 to 2.3 eV. So a high barrier or a small cross-section here doesn't show that the real capture is slow."}, "known_error": "A random sample, of 69 levels of 25 defects, was repeated in HSE06 in a cell about twice as large, at one k-point. In gaps over 2 eV the levels moved by 0.3% of the gap on average, the relaxation energies by 1.5% of their mean and the barriers by 5% of theirs. In narrower gaps those were 1.3%, 7% and 27%, the last mostly in a few cases. Cross-sections typically moved under twofold, but at worst by over 10⁵ (in Ge). By the later, fuller set of those repeats, about one in nine distances between the minima, and one in seven Huang–Rhys factors, moved by 10% or more. Searching 26 crossings in all coordinates changed their barriers by about 20% of their mean, and lowered 5 by over 0.1 eV. In a small cell, VASP's HSE06 repeated 172 sums of the two relaxation energies to 0.3% of their mean in the wider gaps, and to 0.5% in the narrower. In one more it ended in another electronic state, and was 55% higher. A barrier that rests on an extended curve is rough. Searching 61 defects again, with three times the random moves, found a lower state at 7 of their 183 stable charges (4%).", "definitions": "Q is the mass-weighted distance along the straight line from the higher charge's minimum (x = 0) to the lower's (x = 1). A charge's relaxation energy is its energy at the other's structure above its own minimum. Its phonon energy is from the cell's curvature along Q about that minimum, and its Huang–Rhys factor counts the phonons in its relaxation. A barrier on the curves is the least classical energy at which the two states meet, with the carrier at its band's edge. Tunnelling or a crossing off the line can make a real activation energy far lower, and a repulsive centre's field adds to it. Marcus's is (released − λ)²/4λ, for the mean relaxation energy λ, where the two are within twofold. A capture is inverted if it releases more than the final charge's relaxation energy. Light's energies are vertical ones, between the level and that band's edge. They're given where they lie in the gap and both charges keep the carrier on the defect, and don't show that it glows. A width is at half height, for a Gaussian. It takes one vibration along the line for all those in the cell, and so is narrower than they would give wherever soft and stiff ones both take part. A cross-section is for direct capture by many phonons alone, into one final structure, and is the coefficient over √(3kT/m), with the density-of-states mass. It leaves out capture through excited or hydrogen-like states, other vibrations, Auger capture and light, so a real one can be far larger. The carrier is taken to be in its band, though many oxides trap holes by themselves. A host's atom between the sites, with an empty site beside it, has sometimes just swung aside by about 1 Å, with its bonds whole. A small v is a vacancy.", "notes_with_values_in_HSE06_unless_they_name_another_method": ["Some of these results are doubtful; see the notes after them."], "band_gap_eV": {"HSE06": 5.77, "DD-r²SCAN": 6.95, "HISS": 6.62, "r²SCAN": 4.99}, "level_above_valence_band_eV": {"HSE06": 3.53, "DD-r²SCAN": 4.24, "HISS": 4.16, "r²SCAN": 2.99}, "distance_between_the_minima_u½Å": {"HSE06": 1.69, "DD-r²SCAN": 1.98, "HISS": 2.05, "r²SCAN": 1.64}, "longest_move_of_an_atom_Å": {"HSE06": 0.22, "DD-r²SCAN": 0.25, "HISS": 0.26, "r²SCAN": 0.22}, "part_of_each_relaxation_energy_from_ions_beyond_the_cell_eV": 0.21, "states": [{"charge": -1, "net_spin_μB": 1, "structure_in_HSE06": "One C lies on a 3-fold site of N, with 3 Si at 1.75 to 1.77 Å. A 3-fold site of N is empty, 2.68 Å from the C.", "relaxation_energy_eV": {"HSE06": 0.92, "DD-r²SCAN": 1.02, "HISS": 1.04, "r²SCAN": 0.9}, "phonon_energy_meV": {"HSE06": 44, "DD-r²SCAN": 40, "HISS": 39, "r²SCAN": 45}, "Huang_Rhys_factor": {"HSE06": 18.0, "DD-r²SCAN": 22.0, "HISS": 23.0, "r²SCAN": 17.0}}, {"charge": -2, "net_spin_μB": 0, "structure_in_HSE06": "One C lies on a 3-fold site of N, with 3 Si at 1.76 to 1.80 Å. A 3-fold site of N is empty, 2.66 Å from the C. Of the host's other atoms, these have drawn together: Si–Si from 3.05 to 2.45 Å.", "relaxation_energy_eV": {"HSE06": 0.96, "DD-r²SCAN": 1.05, "HISS": 1.07, "r²SCAN": 0.95}, "phonon_energy_meV": {"HSE06": 51, "DD-r²SCAN": 47, "HISS": 46, "r²SCAN": 51}, "Huang_Rhys_factor": {"HSE06": 17.0, "DD-r²SCAN": 20.0, "HISS": 20.0, "r²SCAN": 16.0}}], "electron_capture": {"reaction": "C_N–v_N(-1) + e⁻ → C_N–v_N(-2)", "centre": "repulsive", "energy_released_eV": {"HSE06": 2.24, "DD-r²SCAN": 2.71, "HISS": 2.46, "r²SCAN": 2.0}, "Marcus's_barrier_eV": {"HSE06": 0.45, "DD-r²SCAN": 0.68, "HISS": 0.47, "r²SCAN": 0.31}, "emitted_light_eV": {"HSE06": 1.28, "DD-r²SCAN": 1.66, "HISS": 1.39, "r²SCAN": 1.04}, "its_width_at_0_K_eV": {"HSE06": 0.57, "DD-r²SCAN": 0.56, "HISS": 0.56, "r²SCAN": 0.58}, "absorbed_light_that_frees_the_carrier_eV": {"HSE06": 3.16, "DD-r²SCAN": 3.73, "HISS": 3.51, "r²SCAN": 2.89}, "doubts_on_the_cross_section": "With the coupling at C_N–v_N(-1) instead, HSE06 gives 5.9e-23 cm².", "direct_multiphonon_cross_section_at_300_K_cm²": {"HSE06": 1.5e-21, "DD-r²SCAN": 1.1e-23, "HISS": 3.1e-22, "r²SCAN": 1.7e-20}, "its_range_among_the_hybrids_in_decades": 2.1, "in_HSE06": {"coupling_eV_per_u½Å": 0.021, "coupling_taken_at": "C_N–v_N(-2)", "Sommerfeld_factor_at_300_K": 0.0019, "coefficient_at_300_K_cm³_per_s": 2.1e-14, "cross_section_cm²": {"150 K": 9.8e-23, "450 K": 9.9e-21}, "its_activation_energy_near_300_K_eV": 0.11}}, "hole_capture": {"reaction": "C_N–v_N(-2) + h⁺ → C_N–v_N(-1)", "centre": "attractive", "energy_released_eV": {"HSE06": 3.53, "DD-r²SCAN": 4.24, "HISS": 4.16, "r²SCAN": 2.99}, "barrier_rests_on_an_extended_curve_in": "HSE06, DD-r²SCAN, HISS and r²SCAN", "barrier_on_the_curves_eV": {"HSE06": "over 2.5", "DD-r²SCAN": "over 2.5", "HISS": "over 2.5"}, "Marcus's_barrier_eV": {"HSE06": 1.77, "DD-r²SCAN": 2.48, "HISS": 2.28, "r²SCAN": 1.15}, "emitted_light_eV": {"HSE06": 2.61, "DD-r²SCAN": 3.22, "HISS": 3.12, "r²SCAN": 2.1}, "its_width_at_0_K_eV": {"HSE06": 0.57, "DD-r²SCAN": 0.57, "HISS": 0.58, "r²SCAN": 0.55}, "absorbed_light_that_frees_the_carrier_eV": {"HSE06": 4.49, "DD-r²SCAN": 5.29, "HISS": 5.23, "r²SCAN": 3.94}, "doubts_on_the_cross_section": "In HSE06 the capture releases over three times its relaxation energy, where one vibration gives far too little, and other routes usually take over. An attractive centre often captures much faster through its hydrogen-like states.", "direct_multiphonon_cross_section_at_300_K_cm²": {"HSE06": "under 1e-24", "DD-r²SCAN": "under 1e-24", "HISS": "under 1e-24", "r²SCAN": 3.3e-22}, "in_HSE06": {"coupling_eV_per_u½Å": 0.035, "coupling_taken_at": "C_N–v_N(-1)", "Sommerfeld_factor_at_300_K": 41.0}}, "agreement_between_methods": {"the_level_lies": {"in the gap's upper half": "HSE06, DD-r²SCAN, HISS and r²SCAN"}, "the_lower_barrier_on_the_curves_is": {"the electron's": "HSE06, DD-r²SCAN, HISS and r²SCAN"}, "the_electron's_capture_is": {"inverted": "HSE06, DD-r²SCAN, HISS and r²SCAN"}, "the_hole's_capture_is": {"inverted": "HSE06, DD-r²SCAN, HISS and r²SCAN"}, "range_of_λ_among_the_hybrids_as_percent_of_its_mean": 11}, "atoms_in_HSE06": {"orbital_that_takes_the_carrier": "By Löwdin's projections at x = 0.5 and one k-point, which can make like atoms differ, it has 31% on Si4 (mostly p), 20% on Si2 (mostly p) and 13% on Si1 (mostly p), and 2% on the half of the atoms that is furthest from the defect.", "bonds_and_near_distances_that_change_most_Å_from_-1_to_-2": ["Si4–Si1 2.861 → 2.583", "Si1–Si2 2.669 → 2.453", "N1–Si1 1.805 → 1.914", "Si1–N3 1.777 → 1.868", "Si1–N2 1.766 → 1.822", "Si4–N5 1.749 → 1.792", "N4–Si4 1.744 → 1.783", "Si4–Si2 3.008 → 3.037"], "shortest_distances_between_a_vacancy's_neighbours_Å": ["Si–Si 2.67 → 2.45 (3.05 in the perfect crystal)", "Si–Si 2.86 → 2.58 (3.05 in the perfect crystal)", "Si–Si 3.01 → 3.04 (2.91 in the perfect crystal)"], "columns": "atom | place at x = 0, in Å from the defect's middle | move to x = 1, in Å | moments at x = 0 and 1, in μB | Bader charges likewise", "nearest_atoms": ["C1 | -0.47 1.04 -0.71 | 0.01 -0.03 -0.01 | 0.02 0.00 | -2.85 -2.85", "Si1 | 1.81 -1.65 0.63 | -0.20 0.08 0.01 | 0.12 0.00 | 2.29 2.22", "Si2 | -0.25 -0.71 -0.79 | 0.05 -0.06 -0.03 | 0.18 0.00 | 2.41 2.10", "Si3 | -0.56 2.05 0.72 | 0.01 -0.04 0.00 | 0.01 0.00 | 3.12 3.11", "Si4 | -0.33 -0.60 2.22 | 0.10 -0.05 0.00 | 0.30 0.00 | 2.32 2.01", "Si5 | -0.55 2.03 -2.17 | 0.00 -0.02 0.01 | 0.00 0.00 | 3.11 3.10", "N1 | 2.74 -1.17 2.10 | 0.02 0.00 0.01 | 0.01 0.00 | -2.37 -2.35", "N2 | 1.78 -3.41 0.70 | -0.04 0.03 0.01 | 0.01 0.00 | -2.38 -2.38", "N3 | 2.82 -1.21 -0.76 | -0.03 0.03 0.02 | 0.04 0.00 | -2.38 -2.37", "N4 | -0.52 1.13 2.22 | 0.01 -0.02 0.01 | 0.04 0.00 | -2.39 -2.39", "N5 | -1.95 -1.27 2.18 | 0.04 -0.01 0.00 | 0.04 0.00 | -2.38 -2.38"]}, "curves_in_HSE06": {"columns": "x | Q in u½Å | the cell's energy in eV above its own minimum, of C_N–v_N(-1) | of C_N–v_N(-2). Brackets mark a point that the curve leaves out, as one charge's electrons are changing their state there or before it, and a dash one that wasn't obtained.", "points": ["-2.18 | -3.68 | 2.584 | (5.241)", "-1.55 | -2.61 | 1.378 | (3.719)", "-0.98 | -1.65 | 0.579 | 2.499", "-0.45 | -0.76 | 0.130 | 1.483", "0.00 | 0.00 | 0.000 | 0.758", "0.25 | 0.42 | 0.043 | 0.442", "0.50 | 0.84 | 0.174 | 0.203", "0.75 | 1.26 | 0.399 | 0.052", "1.00 | 1.69 | 0.716 | 0.000", "1.41 | 2.38 | 1.420 | 0.154", "1.80 | 3.04 | (2.223) | 0.616", "2.20 | 3.70 | – | 1.415", "2.59 | 4.37 | – | 2.614"]}, "host_crystal": {"primitive_cell_Å": ["0.0000 0.0000 -2.9061", "3.8027 -6.5865 0.0000", "-7.6055 0.0000 0.0000"], "supercell_matrix": [[0, 2, 1], [0, 1, -1], [-4, -1, 0]], "nearest_image_Å": 13.2, "means_over_directions_in_r²SCAN": {"optical_permittivity": 4.02, "static_permittivity": 7.75, "mean_longitudinal_optical_phonon_meV": 130}, "masses_of_one_band_and_valley_in_HSE06": {"electron": {"density_of_states": 0.71, "harmonic_mean": 0.47}, "hole": {"density_of_states": 1.0, "harmonic_mean": 0.96}}}, "notes_on_the_results": {"notes_with_values_in_HSE06_unless_they_name_another_method": ["This C_N–v_N(-1) lies 0.21 eV above the lowest that was found at that charge, which lies on site 1 of N's 2 kinds (3 Si at a mean 1.73 Å in the crystal) and site 2 of N's 2 kinds (3 Si at a mean 1.74 Å in the crystal). The level between the two charges' lowest states, which needs a change of site, is at 3.74 eV from the valence band's edge.", "In the search for starts this pair at -2 lay above its separated parts at every Fermi level, so there it isn't bound, and would last only while they can't move."]}, "run_times": ["HSE06 relaxation and search for lower electronic states in our DFT code, 4 runs (167 atoms): 16 to 22 s each on one H100.", "HSE06 in our DFT code: both charges' relaxations, the points of both curves, and the searches for lower electronic states (167 atoms): 125 s on one H100.", "HSE06 relaxation of the perfect supercell, and band edges in the primitive cell, in our DFT code (168 atoms): 27 s on one H200.", "HSE06 electron–phonon couplings with the band edges in our DFT code (167 atoms): 99 s on one H100.", "DD-r²SCAN in our DFT code: both charges' relaxations, the points of both curves, and the searches for lower electronic states (167 atoms): 150 s on one H100.", "DD-r²SCAN relaxation of the perfect supercell, and band edges in the primitive cell, in our DFT code (168 atoms): 17 s on one H200.", "HISS in our DFT code: both charges' relaxations, the points of both curves, and the searches for lower electronic states (167 atoms): 196 s on one H100.", "HISS relaxation of the perfect supercell, and band edges in the primitive cell, in our DFT code (168 atoms): 37 s on one H200.", "r²SCAN in our DFT code: both charges' relaxations, the points of both curves, and the searches for lower electronic states (167 atoms): 515 s on 32 vCPUs (AMD EPYC 9755).", "r²SCAN relaxation of the perfect supercell, and band edges in the primitive cell, in our DFT code (168 atoms): 12 s on 32 vCPUs (AMD EPYC)."]}